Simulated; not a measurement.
{"formula": "Sc3SeS2", "space_group": "Immm", "property": "electron–phonon coupling and superconductivity", "method": {"name": "An attempt at harmonic phonons and their coupling to the electrons by linear response in r²SCAN, without spin–orbit coupling, and then at the isotropic Eliashberg equations, with an assumed μ* of 0.13, the conventional value (arXiv:cond-mat/9604124), which we take at the phonons' root mean square energy", "program": "dft", "known_error": "In our tests, several metals that have been made had an imaginary phonon in PBEsol, and of the 48 that didn't, three had one in r²SCAN."}, "notes": ["The DFT code relaxed the crystal again in r²SCAN, where its volume is the same. Linear response gave its harmonic phonons and their coupling to the electrons, on a mesh that stands for a supercell 11 Å wide. The electrons' smearing of 0.4 eV, with which the phonons were calculated, can hide a weak charge-density wave. For the sums over the Fermi surface, the phonons and their coupling were interpolated onto a much denser mesh.", "Spin fluctuations are left out, and if they are strong here they would lower the transition, or remove it."], "caution": "Some of these results are doubtful; see the notes after them.", "values": {"electron_phonon_coupling_lambda": null, "superconducting_temperature_K": null}, "structure": {"cell": {"a": 3.742, "b": 5.292, "c": 11.253}, "sites": [["Sc", "2a", 0, 0, 0], ["Sc", "4i", 0, 0, 0.3193], ["Se", "2d", 0.5, 0, 0.5], ["S", "4j", 0.5, 0, 0.1632]], "relaxed_in": "r²SCAN", "starting_structure": "a calculated one from the Alexandria database"}, "ground_state": {"method": "r²SCAN", "program": "dft", "energy_above_hull_meV_per_atom": 53, "magnetic_order": "none"}, "notes_on_the_results": {"notes": ["No value is given. In r²SCAN it has an imaginary harmonic phonon, of 5.7i meV at q = (0.5, 0.5, 0) in the reciprocal axes of the cell that is given. The crystal may distort, or be held by its atoms' own motion, or the functional may be wrong. In that phonon, Sc has 100% of the atoms' mean square displacement. That displacement is 50% along a and 50% along b. Of the mean square motion between Sc and its nearest neighbours (S and Se), 33% is along the bonds and the rest across them. The run stops at the first phonon past about 2.5i meV, so any that it hadn't reached may be more strongly imaginary. There were 2 runs, in which the phonons' mesh, the k-points and the Fermi surface's mesh stood for supercells of the following widths. At 11, 34 and 90 Å, some phonons came out imaginary between the calculated wavevectors, and λ was 0.76. At 13, 39 and 104 Å, a calculated phonon was imaginary, at 5.7i meV. The last run that gave numbers is the one at 11, 34 and 90 Å.", "The run's numbers follow all the same. They may be far off.", "Coupling: λ = 0.76, with 0.53 states per eV per atom at r²SCAN's Fermi level. The phonons that couple have a logarithmic mean of 15.7 meV and a root mean square of 18.8 meV, so λ⟨ω²⟩ = 269 meV². That product goes inversely as the mass of the atoms that move, so it weighs light atoms most, and compares the strength of scattering only between crystals of like masses. The highest phonon is 40.8 meV.", "Phonons under 15.1 meV give half of λ. By wavevector, the 38% of the zone that couples most strongly gives half. The three lowest of the 18 branches give 44%. By the atoms that move, Sc gives 0.53, Se gives 0.12 and S gives 0.12.", "Transition: the isotropic Eliashberg equations give 5.8 K with an assumed repulsion of μ* = 0.13 at the phonons' root mean square energy, 7.6 K with 0.10 and 4.3 K with 0.16. McMillan's formula gives 6.2 K, and Allen and Dynes's 6.4 K.", "The anisotropic equations, which let the gap vary over the Fermi surface as it can in a clean crystal, and follow the density of states away from the Fermi level, give 6.2 K. At a quarter of that temperature, the middle 90% of the states at the Fermi level have gaps of 0.67 to 1.15 meV, a spread of 50% of their mean.", "The coupling makes the electrons 1 + λ = 1.76 times as heavy, and with that their heat capacity over the temperature is γ = 13.23 mJ/(mol K²) per formula unit. The bands alone give a plasma energy of E = 5.3 eV and a Fermi speed of v = 0.61 × 10⁶ m/s, in the mean over directions. Without defects, the London penetration depth is then ħc√(1 + λ)/E = 50 nm. Mitrović's fit gives a superconducting gap of Δ = 0.919 meV for the isotropic transition, and so a coherence length of ħv/(πΔ(1 + λ)) = 78.6 nm.", "With an eighth of the points on the mesh for the Fermi surface, λ comes out within 1%, and the transition within 0.1 K. The full mesh's density of states is within 3% of the converged one. These numbers are from the run at 11, 34 and 90 Å. The phonons were calculated directly at none of the wavevectors that would double the primitive cell, so an instability there could be missed. The usual correction of the interpolated phonons, from a finer mesh of k-points, couldn't be had, so they are interpolated plainly, which can put λ a fifth or more off."]}, "run_times": {"this_property": ["r²SCAN single point, 2 runs (6 atoms): 3 s (72 k-points) and 7 s (960 k-points) on 4 vCPUs (AMD EPYC 9R45).", "r²SCAN relaxation (6 atoms, 320 k-points, 2 steps): 28 s on 4 vCPUs (AMD EPYC 7R43).", "r²SCAN DFPT electron–phonon coupling with its ground state, Boltzmann resistivity and Eliashberg equations (6 atoms, 243 k-points, 9-point q-mesh, 4,608-point fine k- and q-mesh): 80 min on 16 vCPUs (Intel Xeon).", "r²SCAN DFPT electron–phonon coupling with its ground state, Boltzmann resistivity and Eliashberg equations, stopped early after an imaginary phonon (6 atoms, 432 k-points, 16-point q-mesh): 19 min on 60 vCPUs (AMD EPYC).", "Together these used 40 vCPU-hours."]}}